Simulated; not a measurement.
{"formula": "Fr2SiS3", "space_group": "C2/m", "property": "relaxed structure and formation energy", "method": {"name": "r²SCAN+rVV10", "program": "dft", "known_error": "On compounds with a large volume per atom in our tests, it missed measured formation enthalpies by 0.06 eV per atom and volumes by 1.7% on average."}, "notes": ["The values with spin–orbit coupling rest on a further run, with no atom moved. All the others leave it out.", "The hull is built from a list of measured and predicted phases of these elements, in the same method. Most of those were relaxed by a learned potential and then loosely by DFT, which in a few left the potential's cell as it was.", "A label such as Fr1 counts that element's sites, in the structure's order.", "Our list of phases has no other structure of this formula, so none was compared.", "Nearly all the compounds of Fr from which the hull is built are copies of like elements' compounds, so a missing competing phase is likelier than usual.", "Francium has no stable isotope, so this crystal is radioactive.", "The gap in r²SCAN+rVV10 is typically 20 to 30% too narrow, by our tests."], "structure": {"cell": {"a": 13.791, "b": 7.249, "c": 9.989, "beta": 125.09}, "sites": [["Fr", "4i", 0.0765, 0, 0.3555], ["Fr", "4i", 0.2975, 0, 0.1865], ["Si", "4i", 0.3893, 0, 0.827], ["S", "4g", 0, 0.2776, 0], ["S", "4i", 0.222, 0, 0.781], ["S", "4i", 0.3922, 0, 0.6217]], "relaxed_in": "r²SCAN+rVV10", "before_relaxation": {"source": "a guess, made by putting other elements into another crystal's structure, with its cell estimated from like compounds, by learned potentials and a fit to DFT's volumes", "space_group": "C2/m", "cell": {"a": 14.084, "b": 7.32, "c": 10.209, "beta": 125.75}, "sites": [["Fr", "4i", 0.0792, 0, 0.3596], ["Fr", "4i", 0.2982, 0, 0.184], ["Si", "4i", 0.3887, 0, 0.8263], ["S", "4g", 0, 0.2754, 0], ["S", "4i", 0.221, 0, 0.7792], ["S", "4i", 0.3928, 0, 0.623]]}}, "values": {"formation_energy_eV_per_atom": -1.306, "energy_above_hull_meV_per_atom": 0, "band_gap_eV": 3.33, "gap_is_direct": false, "least_direct_gap_eV": 3.35, "density_g_per_cm3": 4.64, "volume_Å3_per_atom": 34.04, "magnetic_order": "none", "formation_energy_with_spin_orbit_eV_per_atom": -1.308, "band_gap_with_spin_orbit_eV": 3.32, "least_direct_gap_with_spin_orbit_eV": 3.33, "dimensions_of_bonding": 3, "is_polar": false, "nearest_neighbours_Å": {"Si–S": 2.07, "Fr–S": 3.51}, "neighbours": {"Fr1": "7 S at 3.51 to 3.67 Å", "Fr2": "7 S at 3.54 to 3.95 Å [2 more S at 4.45 Å]", "Si": "4 S (1 at 2.07, 1 at 2.08 and 2 at 2.21 Å) [SiS₄ tetrahedron, angles 94 to 116°]", "S1": "2 Si at 2.21 Å (86° apart) and 4 Fr (2 at 3.67 and 2 at 3.95 Å)", "S2": "1 Si at 2.08 Å and 5 Fr at 3.51 to 3.66 Å", "S3": "1 Si at 2.07 Å and 5 Fr at 3.54 to 3.75 Å"}, "shortest_distances_of_other_pairs_Å": {"Si–Si": 3.02}, "lowest_mixture_of_other_formulas": [{"formula": "Fr4SiS4", "space_group": "P4_2/nmc", "share_of_atoms": 0.75, "formation_energy_eV_per_atom": -1.333, "structure_is_by_analogy": true}, {"formula": "SiS2", "space_group": "P2_1/c", "share_of_atoms": 0.25, "formation_energy_eV_per_atom": -0.753, "structure_is_from": "the Materials Project"}], "energy_above_that_mixture_meV_per_atom": -118}, "notes_on_the_results": {"notes": ["DFT reaches this structure both by itself and after a learned potential has taken the relaxation's first steps. No distortion of lower symmetry was looked for, except any that an order of spins or orbitals brings, so the crystal may be unstable against one.", "Through its 4 S, Si shares an edge with 1 Si. That count leaves out Fr.", "The formation energy is relative to bcc Fr (a calculated form, as the solid has never been made), diamond Si and orthorhombic S₈.", "The SiS₂ in the mixture lies 7 meV per atom below a measured form, which is in space group Ibam (COD 1010272).", "The relaxed crystal is itself among the listed phases, one built by analogy with a form of Cs₂SiS₃.", "No moments survive from a start with parallel spins.", "The band gap is indirect, from Γ to the zone-boundary point k = (1, 0, −0.5). The least direct gap lies at the zone-boundary point k = (1, 0, −0.5). Here k is in the reciprocal axes of the conventional cell."]}, "run_times": {"relaxation_and_ground_state": ["The learned potential PET-MAD, first guess at the structure, which DFT may not use (12 atoms): 10 s on 4 vCPUs (Intel Xeon).", "r²SCAN+rVV10 single point, 3 runs (12 atoms): from 49 s (18 k-points) to 2.1 min (30 k-points, spin-polarised) on 4 vCPUs (Intel Xeon), summing to 4.9 min.", "r²SCAN+rVV10 single point (12 atoms, 100 k-points): 19 s on 16 vCPUs (Intel Xeon).", "r²SCAN+rVV10 relaxation, 2 runs (12 atoms): 54 s (18 k-points, 5 steps) and 2.1 min (30 k-points, 9 steps) on 16 vCPUs (Intel Xeon).", "r²SCAN+rVV10 single point with band energies, 2 runs (12 atoms, 30 k-points): 19 s (bands at 73 k-points) and 19 s (bands at 38 k-points) on 16 vCPUs (Intel Xeon).", "r²SCAN+rVV10+SOC single point with band energies (12 atoms, 18 k-points, bands at 10 k-points): 2.1 min on 16 vCPUs (Intel Xeon).", "Together these used 1.9 vCPU-hours."]}}